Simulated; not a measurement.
{"formula": "Zr3Zn5", "space_group": "Amm2", "property": "relaxed structure and formation energy", "method": {"name": "r²SCAN", "program": "dft", "known_error": "On alloys and other crystals with few anions or none in our tests, it missed measured formation enthalpies by 0.05 eV per atom and volumes by 1.5% on average. Its competing phases and elements may have used any of our builds. Put on one zero, their energies agreed within 0.13 meV per atom in nine of ten, but about one magnetic run in fifty ended in another state."}, "notes": ["A learned potential took the relaxation's first steps, and DFT finished it. No distortion of lower symmetry was looked for, except any that an order of spins or orbitals brings, so the crystal may be unstable against one.", "The hull is built from a list of measured and predicted phases of these elements, in the same method. Most of those were relaxed by a learned potential and then loosely by DFT, which in a few left the potential's cell as it was.", "In our tests the cohesive energies of 22 transition metals missed by 0.4 eV per atom on average, and a compound carries its elements' errors in proportion.", "The states at the Fermi level are averaged over about 0.1 eV.", "A label such as Zr1 counts that element's sites, in the structure's order.", "The formation energy is relative to ω-Zr (lower in r²SCAN than its usual form) and hcp Zn."], "values": {"formation_energy_eV_per_atom": -0.245, "energy_above_hull_meV_per_atom": 116, "cohesive_energy_eV_per_atom": 3.3, "band_gap_eV": 0.0, "states_at_fermi_level_per_eV_per_atom": 0.49, "unenhanced_sommerfeld_coefficient_mJ_per_K2_per_mol_of_atoms": 1.15, "density_g_per_cm3": 7.13, "volume_Å3_per_atom": 17.48, "magnetic_order": "none", "dimensions_of_bonding": 3, "is_polar": true, "nearest_neighbours_Å": {"Zn–Zn": 2.54, "Zr–Zn": 2.76}, "neighbours": {"Zr1": "8 Zn at 2.83 to 3.07 Å and 4 Zr at 3.16 Å", "Zr2": "9 Zn at 2.76 to 3.04 Å and 3 Zr (1 at 3.11 and 2 at 3.16 Å) [cuboctahedron]", "Zn1": "6 Zn (2 at 2.64 and 4 at 2.98 Å) and 6 Zr (1 at 2.86, 4 at 2.90 and 1 at 2.95 Å) [cuboctahedron]", "Zn2": "5 Zn (1 at 2.64, 2 at 2.72 and 2 at 2.94 Å) and 5 Zr (2 at 2.85, 2 at 2.95 and 1 at 3.07 Å)", "Zn3": "5 Zn (1 at 2.54, 2 at 2.72 and 2 at 2.98 Å) and 5 Zr at 2.76 to 3.04 Å"}, "lowest_mixture_of_other_formulas": [{"formula": "ZrZn2", "space_group": "Fd-3m", "share_of_atoms": 0.75, "formation_energy_eV_per_atom": -0.374, "structure_is_from": "the Materials Project"}, {"formula": "ZrZn", "space_group": "Pm-3m", "share_of_atoms": 0.25, "formation_energy_eV_per_atom": -0.322, "structure_is_from": "the Materials Project"}], "energy_above_that_mixture_meV_per_atom": 116}, "structure": {"cell": {"a": 4.309, "b": 11.18, "c": 5.805}, "sites": [["Zr", "2a", 0, 0, 0], ["Zr", "4e", 0.5, 0.1393, 0.2929], ["Zn", "2a", 0, 0, 0.4926], ["Zn", "4d", 0, 0.2299, 0.5929], ["Zn", "4e", 0.5, 0.1138, 0.7708]], "relaxed_in": "r²SCAN", "before_relaxation": {"source": "a calculated one from the Alexandria database", "space_group": "Amm2", "cell": {"a": 4.331, "b": 11.314, "c": 5.855}, "sites": [["Zr", "2a", 0, 0, 0], ["Zr", "4e", 0.5, 0.1375, 0.289], ["Zn", "2a", 0, 0, 0.4921], ["Zn", "4d", 0, 0.2334, 0.5831], ["Zn", "4e", 0.5, 0.1154, 0.7702]]}}, "notes_on_the_results": {"notes": ["Another structure of this formula, one from Alexandria in space group Cmcm, lies 71 meV per atom below the crystal. That structure has a formation energy of −0.316 eV per atom and 17.4 Å³ per atom, and is listed with 16 atoms in its primitive cell. On its own mesh of k-points, that structure's gap is zero in r²SCAN.", "No lower state came from starting with parallel or opposed spins."]}, "run_times": {"relaxation_and_ground_state": ["The learned potential PET-MAD, first guess at the structure, which DFT may not use (8 atoms): 13 s on 4 vCPUs (AMD EPYC).", "r²SCAN single point, 10 runs (8 atoms): from 11 s (288 k-points, light settings) to 55 s (252 k-points, spin-polarised, light settings) on 4 vCPUs (Intel Xeon), summing to 4.7 min.", "r²SCAN single point, 3 runs (16 atoms, spin-polarised, light settings): from 7 s (120 k-points) to 28 s (144 k-points) on 16 vCPUs, summing to 57 s.", "r²SCAN relaxation (8 atoms, 280 k-points, 5 steps): 18 s on 16 vCPUs (Intel Xeon).", "r²SCAN single point with band energies (8 atoms, 320 k-points, bands at 250 k-points): 8 s on 16 vCPUs (AMD EPYC).", "Together these used 42 vCPU-minutes."]}}